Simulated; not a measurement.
{"formula": "Mg2AsI", "space_group": "R-3m", "property": "relaxed structure and formation energy", "method": {"name": "r²SCAN+rVV10", "program": "dft"}, "notes": ["A learned potential took the relaxation's first steps, and DFT finished it. No distortion of lower symmetry was looked for, except any that an order of spins or orbitals brings, so the crystal may be unstable against one.", "The values with spin–orbit coupling rest on a further run, with no atom moved. All the others leave it out.", "The hull is built from a list of measured and predicted phases of these elements, in the same method. Most of those were relaxed by a learned potential and then loosely by DFT, which in a few left the potential's cell as it was.", "The formation energy is relative to hcp Mg, grey As and solid I₂.", "Our list of phases has no other structure of this formula, so none was compared."], "caution": "Some of these results are doubtful; see the notes after them.", "structure": {"cell": {"a": 4.076, "c": 20.617}, "sites": [["Mg", "6c", 0, 0, 0.2744], ["As", "3a", 0, 0, 0], ["I", "3b", 0, 0, 0.5]], "relaxed_in": "r²SCAN+rVV10", "before_relaxation": {"source": "a calculated one from the Alexandria database", "space_group": "R-3m", "cell": {"a": 4.122, "c": 20.817}, "sites": [["Mg", "6c", 0, 0, 0.2743], ["As", "3a", 0, 0, 0], ["I", "3b", 0, 0, 0.5]]}}, "values": {"formation_energy_eV_per_atom": -0.878, "energy_above_hull_meV_per_atom": 68, "cohesive_energy_eV_per_atom": 2.91, "band_gap_eV": 1.07, "gap_is_direct": false, "least_direct_gap_eV": 1.77, "density_g_per_cm3": 4.21, "volume_Å3_per_atom": 24.72, "magnetic_order": "none", "formation_energy_with_spin_orbit_eV_per_atom": -0.871, "band_gap_with_spin_orbit_eV": 0.98, "least_direct_gap_with_spin_orbit_eV": 1.72, "dimensions_of_bonding": 3, "is_polar": false, "nearest_neighbours_Å": {"Mg–As": 2.65, "Mg–I": 3.24}, "neighbours": {"Mg": "3 As at 2.65 Å and 3 I at 3.24 Å [MgAs₃I₃ octahedron, angles 78 to 101°]", "As": "6 Mg at 2.65 Å", "I": "6 Mg at 3.24 Å"}, "shortest_distances_of_other_pairs_Å": {"Mg–Mg": 3.38}, "lowest_mixture_of_other_formulas": [{"formula": "Mg3As2", "space_group": "Ia-3", "share_of_atoms": 0.625, "formation_energy_eV_per_atom": -0.78, "structure_is_from": "the Materials Project"}, {"formula": "MgI2", "space_group": "P-3m1", "share_of_atoms": 0.375, "formation_energy_eV_per_atom": -1.223, "structure_is_from": "the Materials Project"}], "energy_above_that_mixture_meV_per_atom": 68}, "notes_on_the_results": {"notes": ["Through its 3 As and 3 I, Mg shares edges with 12 Mg, and corners with 6 Mg (Mg–As/I–Mg 180°).", "The relaxed crystal is itself among the listed phases, one built by analogy with a form of Ca₂AsI.", "No moments survive from a start with parallel spins.", "The band gap is indirect, from Γ to the zone-boundary point k = (0, 0.5, 1). The least direct gap lies at the zone-boundary point k = (0, 0.5, 1). Here k is in the reciprocal axes of the conventional cell.", "At its size, the gap in r²SCAN+rVV10 is typically 20 to 40% too narrow, by our tests, and can be under half the real one."], "on_the_method": {"known_error": "On compounds with a large volume per atom in our tests, it missed measured formation enthalpies by 0.06 eV per atom and volumes by 1.7% on average. Its competing phases and elements may have used any of our builds. Put on one zero, their energies agreed within 0.13 meV per atom in nine of ten, but about one magnetic run in fifty ended in another state."}}, "run_times": {"relaxation_and_ground_state": ["The learned potential PET-MAD, first guess at the structure, which DFT may not use (4 atoms): 13 s on 4 vCPUs (AMD EPYC).", "r²SCAN+rVV10 single point, 3 runs (4 atoms): from 5 s (64 k-points) to 8 s (400 k-points) on 4 vCPUs (Intel Xeon), summing to 20 s.", "r²SCAN+rVV10 relaxation (4 atoms, 108 k-points, 6 steps): 9 s on 4 vCPUs (Intel Xeon).", "r²SCAN+rVV10 single point with band energies, 2 runs (4 atoms, 108 k-points): 5 s (bands at 8 k-points) and 10 s (bands at 68 k-points) on 4 vCPUs (Intel Xeon).", "r²SCAN+rVV10+SOC single point with band energies (4 atoms, 64 k-points, bands at 10 k-points): 9 s on 4 vCPUs (Intel Xeon).", "Together these used 4.4 vCPU-minutes."]}}